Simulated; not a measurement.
{"title": "HCl breaking the Si–N back bond of (*N)₃Si(NH₂), on amorphous Si₃N₄ with 4.3 NH₂ and 4.3 NH per nm², at site 3", "sort": "cleavage of a back bond", "process": "chemical etching, by neutral molecules or atoms in a vacuum, with no ions, light or solvent", "equation": "(*N)₃Si(NH₂) + HCl(g) → (*N)₂SiCl(NH₂) + *NH", "notation": "A star marks an atom that is bound to the rest of the solid, a dot a dangling bond, and (g) one molecule or atom in the gas.", "surface": "amorphous Si₃N₄ with 4.3 NH₂ and 4.3 NH per nm². The values are those of this slab's site 3 alone, and a glass's other sites can differ widely, even with the same formula.", "molecules": ["HCl, hydrogen chloride"], "series": [{"series": "A molecule breaks one of a surface atom's bonds (the proton's relay: none; the surface: amorphous Si₃N₄ with 4.3 NH₂ and 4.3 NH per nm²; the site: 3; the bond: to *N (a back bond); the atom's end groups: (NH₂); the atom's bonds to the solid: 3)", "what_changes": "the etchant", "here": "HCl"}, {"series": "A molecule breaks one of a surface atom's bonds (the etchant: HCl; the proton's relay: none; the surface: amorphous Si₃N₄ with 4.3 NH₂ and 4.3 NH per nm²; the site: 3; the bond: to *N (a back bond); the atom's bonds to the solid: 3)", "what_changes": "the atom's end groups", "here": "(NH₂)"}, {"series": "A molecule breaks one of a surface atom's bonds (the etchant: HCl; the proton's relay: none; the atom's end groups: (NH₂); the atom's bonds to the solid: 3; the kind of bond: one to the solid)", "what_changes": "the surface and its site, and where an atom has unlike bonds the one that breaks", "here": "amorphous Si₃N₄ with 4.3 NH₂ and 4.3 NH per nm²; site 3; (*N)₃Si(NH₂); bond to *N (a back bond)"}], "method": {"slab": "The slab was cut from a glass that learned NEP potentials quenched from the melt, and that r²SCAN+rVV10 relaxed to zero stress. Its lower part is held, and the cut bonds there are capped with H. The learned PET-MAD-S 1.6 annealed both the glass and the slab's top, and r²SCAN+rVV10 then chose among several forms. For this record DFT relaxed all but the 39 held atoms of the slab's 105 (Si₃₁N₄₆H₂₈), in a periodic cell of 10.73 by 10.87 Å at 87° (1.16 nm²) that is 22.5 Å high. The cell's sides and the held atoms' places were set beforehand, with our DFT code, another plane-wave PAW code.", "dft": "Plane-wave PAW DFT in VASP 6.6.1, with a cutoff of 500 eV, the Γ point alone, Gaussian smearing of 0.01 eV and a dipole correction. Each gas is one molecule in a box, at the same cutoff. The PAW datasets are VASP's Cl_h, H_GW, N_GW_new and Si, whose projectors are applied in real space on slabs. Structures were converged on r²SCAN+rVV10's own forces, to 0.03 eV/Å unless a doubt says otherwise, by our optimiser, in which a learned potential only chooses the next point. A few later relaxations took BFGS steps instead. Each energy is then a single point from a fresh start, with its total moment held at a whole number. Where a closed shell on a slab had orbitals that polarise easily, or a narrow gap, a start with opposed moments was tried too, and a triplet if that won, if the gap was narrow or, in r²SCAN+rVV10, if one atom had filled and empty levels close together. A molecule with a small gap was tried at other total moments. Other methods began from r²SCAN+rVV10's moments, and on a slab kept an open shell's total. The lowest state is given, and that search can miss a lower one. The values in HSE06-D3(BJ), rev-vdW-DF2 and RPBE are such single points on r²SCAN+rVV10's structures, and not those methods' own minima or saddles. RPBE has no dispersion term, so can put a state that dispersion binds, as it does a large adsorbed molecule, far too high. Short launches in RPBE start each run, seed its spins, and print the charges of r²SCAN+rVV10's orbitals, which they then hold still. Their energies and forces, of which VASP can warn, aren't used. HSE06's exact exchange is on VASP's coarser grid (PRECFOCK = Fast), which by an estimate puts about 1% of such cases off by 0.02 to 0.05 eV, or over 10% of a small value.", "search": "Paths were searched with the potential PET-MAD (PET-MAD-S 1.6, learned from r²SCAN without spin), with D3(BJ) added. From 3 choices of reacting atoms it relaxed 240 poses with the bonds half made, tried to climb from 4 of them to saddles, and drove the bonds from 78 other starts, and found 0 paths. A path, or another reaction altogether, may exist. Beside those counts, a second search from 24 new starts, with another learned potential, offered DFT no further path.", "zero_point_terms": "They are harmonic, from the vibrations of 11 atoms at and around the reacting bonds, with all the others held. DFT's are from central differences of 0.03 Å, which soften the turning of an X–H, so that a free H₂'s or HF's reads up to about 200i cm⁻¹. "}, "known_errors": ["Where 17 saddles from the same search were set against experiments, mostly for small molecules on silicon and metals, r²SCAN+rVV10's energy from the gas was off by 0.38 eV on average (70% of their mean size), and too low in 16. Against seven measured activation energies of eliminations from silanes, halodisilanes and germanes in the gas, r²SCAN+rVV10 with zero-point terms was off by 0.18 eV on average (8%), and missed our mark on the changes between like reactions (0.28 eV off, or about 100% of their mean size). On those molecules ωB97M-V (7%) and CCSD(T) (5%) met our marks. The highest step of one atom's removal didn't predict the measured activation energies of eight whole etches of Si and SiO₂, and missed our mark. Three of those, all by halogens or their atoms, had a stage for which no path to a stable product was found, and the other five were off by 0.8 eV on average (about 80%). These checks, and any counts of repeated searches, are from calculations in our DFT code, another code. The quickest 26 of 28 steps that were searched afresh in both codes had the same sort of outcome, though in one a search found only a part of the path. Their r²SCAN+rVV10 barriers and other energies differed by a mean 0.018 eV (under 2%), and by at most 0.05 eV but for two reaction energies (0.13 and 0.28 eV), whose searches probably found different products. The other 2 weren't compared.", "In a random 44 steps with a whole barrier, a harder search from another seed moved that by a mean 0.04 eV (3%), and lowered no highest saddle by over 0.05 eV, but in two it found only a barrier 0.3 or 0.5 eV (5 or 48%) higher. Of eight with a partial or stray path, it lowered one by 1.05 eV (75% of those barriers' mean). Of 11 with no barrier, it gave a saddle in one. ", "Energies are electronic ones, extrapolated to no smearing, with no zero-point, thermal or entropy terms and no spin–orbit coupling. They hold for this slab and coverage, and the slab's size wasn't varied for this case."], "doubts": ["This is one patch of 1.2 nm² of one glass, whose sites differ from each other and from other patches'. Its top has tetrahedra that share an edge, which may be unusually reactive."], "reacting_bonds": {"mechanism_searched": "The reacting Si atom gains Cl, and the N atom from which it parts gains H.", "where_the_product's_search_began": "directly", "bonds_to_form": ["Si63–Cl106", "N53–H107"], "bonds_to_break": ["Cl106–H107", "Si63–N53"]}, "outcome": "No path for this step was found, so the barrier is unknown. The search ended thus: “The search with the potential found no path.” The product is the lowest that a separate search with the potential found, relaxed by DFT. That was the first search's, and a lower one was then found.", "values": [{"quantity": "barrier", "definition": "No path was found.", "eV": null}, {"quantity": "reaction energy", "definition": "The energy of the surface after the step less that of the reactants apart. It's negative where the step releases energy.", "eV": {"r²SCAN+rVV10": -0.45, "HSE06-D3(BJ)": -0.44, "rev-vdW-DF2": -0.37, "RPBE": 0.29}, "agreement": "The slab's 3 methods with dispersion agree on the sign, and span 0.08 eV, or 18% of r²SCAN+rVV10's value. RPBE, without dispersion, has the opposite sign to r²SCAN+rVV10.", "zero_point_term_to_add_eV": {"r²SCAN+rVV10": 0.16}}, {"quantity": "reaction energy to the lowest product found", "definition": "The same equation's energy, to the lowest product found, which was built from another form of it by exchanging the places of unlike groups on one or two atoms, and relaxed by DFT. No path to that product was calculated. This case's series take this value. Its route or site: directly. In it N53 is bonded to H107, Si47 and Si61; Si63 is bonded to N97, N66, N45 and Cl106; Cl106 is bonded to Si63; H107 is bonded to N53.", "eV": {"r²SCAN+rVV10": -0.76, "HSE06-D3(BJ)": -0.75, "rev-vdW-DF2": -0.66, "RPBE": 0.02}, "agreement": "The slab's 3 methods with dispersion agree on the sign, and span 0.10 eV, or 13% of r²SCAN+rVV10's value."}], "states": {"about": "All of these are r²SCAN+rVV10's, unless a key names another method. An atom's number is its place in the cell, and a bonded neighbour is any atom within about 1.3 times the sum of the covalent radii, which at a saddle can be a mere contact. Energies count from the surface before the step, with any arriving gas far away. Stiff vibrations are the harmonic ones above 1300 cm⁻¹, of the atoms around the reacting bonds alone. A slab's gap and edges are those of the whole thin slab at its k-points, surface states and underside included, so they aren't the material's own. Where a molecule has no bound empty level, its LUMO is a state of its box. The dipole is the whole cell's, and is positive where its positive end is on top. Bader's charges are from VASP's smooth valence density, in basins that critic2 found, and in tests lay up to 0.23 e from those of our DFT code (about 6% of Si's, and 10% of H's). ", "in_order": [{"state": "the surface before the step", "is": "a minimum", "lengths_Å": {"Si63–N53": 1.77}, "stiff_vibrations_per_cm": [1545, 3507, 3607], "bonded_neighbours_Å": {"N53": "Si47 1.74, Si63 1.77, Si61 1.79", "Si63": "N97 1.72, N66 1.75, N53 1.77, N45 1.77"}, "bader_charges_e": {"N53": -2.31, "Si63": 3.08}, "gap_eV": {"r²SCAN+rVV10": 3.74, "HSE06-D3(BJ)": 4.34}, "band_edges_from_the_vacuum_eV": {"r²SCAN+rVV10": {"highest_filled": -4.52, "lowest_empty": -0.78}, "HSE06-D3(BJ)": {"highest_filled": -5.17, "lowest_empty": -0.83}}, "dipole_e_Å": 0.48}, {"state": "the arriving gas", "is": "a molecule of HCl", "lengths_Å": {"Cl106–H107": 1.28}, "stiff_vibrations_per_cm": [2979], "bonded_neighbours_Å": {"Cl106": "H107 1.28", "H107": "Cl106 1.28"}, "bader_charges_e": {"Cl106": -0.3, "H107": 0.3}, "homo_lumo_gap_eV": {"r²SCAN+rVV10": 7.79, "HSE06-D3(BJ)": 8.3}}, {"state": "the surface after the step", "is": "a minimum", "energy_eV": -0.45, "lengths_Å": {"Si63–Cl106": 2.08, "N53–H107": 1.02, "Cl106–H107": 3.64, "Si63–N53": 3.1}, "stiff_vibrations_per_cm": [1575, 3453, 3486, 3542], "bonded_neighbours_Å": {"N53": "H107 1.02, Si47 1.73, Si61 1.74", "Si63": "N66 1.74, N97 1.75, N45 1.77, Cl106 2.08", "Cl106": "Si63 2.08", "H107": "N53 1.02"}, "bader_charges_e": {"N53": -1.97, "Si63": 3.03, "Cl106": -0.78, "H107": 0.44, "sum over the atoms from the gas": -0.34}, "gap_eV": {"r²SCAN+rVV10": 3.89, "HSE06-D3(BJ)": 4.55}, "band_edges_from_the_vacuum_eV": {"r²SCAN+rVV10": {"highest_filled": -4.8, "lowest_empty": -0.9}, "HSE06-D3(BJ)": {"highest_filled": -5.44, "lowest_empty": -0.89}}, "dipole_e_Å": 0.27}]}, "structures": {"about": "Positions in Å of the reacting groups and the atoms that hold them, with the vacuum along +z. The minima and saddles are r²SCAN+rVV10's. The slab is periodic in its plane, so two bonded atoms may be printed a cell apart.", "the surface before the step": "N45 13.02 5.35 11.26; Si47 10.04 5.74 11.45; N53 10.53 4.11 11.83; Si61 9.43 2.77 12.27; Si63 12.20 4.26 12.40; N66 12.95 2.69 12.58; N97 12.35 4.98 13.95", "the surface after the step": "N45 13.15 5.39 11.46; Si47 10.05 5.73 11.44; N53 10.31 4.04 11.65; Si61 9.35 2.73 12.27; Si63 13.05 4.54 13.01; N66 13.10 2.81 12.77; N97 14.44 5.04 13.95; Cl106 11.54 5.14 14.31; H107 11.02 3.68 11.02"}, "run_times": ["search for the lowest product with the learned potential PET-MAD and D3(BJ) (107 atoms): 576 s on 16 vCPUs (Intel Xeon).", "search for the step's paths with the learned potential PET-MAD and D3(BJ), 2 runs (107 atoms): 7,806 to 9,782 s each on 16 vCPUs (AMD EPYC).", "starts for a second search with the learned potential PET-MAD and D3(BJ), 2 runs (107 atoms): 343 to 433 s each on 8 vCPUs (AMD EPYC).", "searches for saddles and their ends with a learned potential, and not DFT, 2 runs (107 atoms): 76 to 91 s each on one shared H100.", "r²SCAN+rVV10 relaxation in VASP, with the learned potential PET-MAD choosing the steps, 2 runs (105 to 107 atoms): 187 to 332 s each on 32 vCPUs (AMD EPYC).", "r²SCAN+rVV10 single point in VASP, after a rough start in RPBE, 3 runs (105 to 107 atoms): 175 to 301 s each on 32 vCPUs (AMD EPYC, Intel Xeon).", "r²SCAN+rVV10 relaxation of a molecule in VASP, with the learned potential PET-MAD choosing the steps (2 atoms): 57 s on 8 vCPUs (AMD EPYC).", "r²SCAN+rVV10 single point of a molecule in VASP, after a rough start in RPBE (2 atoms): 91 s on 8 vCPUs (AMD EPYC).", "r²SCAN+rVV10 relaxation in VASP, by BFGS steps (107 atoms): 688 s on 32 vCPUs (Intel Xeon).", "rev-vdW-DF2 single point in VASP, after a rough start in RPBE, 3 runs (105 to 107 atoms): 155 to 176 s each on 16 vCPUs (AMD EPYC).", "RPBE single point in VASP, after a rough start in RPBE, 3 runs (105 to 107 atoms): 104 to 134 s each on 16 vCPUs (AMD EPYC).", "HSE06-D3(BJ) single point in VASP, after a rough start in RPBE, 3 runs (105 to 107 atoms): 155 to 195 s each on 32 vCPUs (AMD EPYC, Intel Xeon).", "rev-vdW-DF2 single point of a molecule in VASP, after a rough start in RPBE (2 atoms): 48 s on 8 vCPUs (AMD EPYC).", "RPBE single point of a molecule in VASP, after a rough start in RPBE (2 atoms): 26 s on 8 vCPUs (AMD EPYC).", "HSE06-D3(BJ) single point of a molecule in VASP, after a rough start in RPBE (2 atoms): 37 s on 8 vCPUs (AMD EPYC).", "r²SCAN+rVV10 force constants by finite differences in VASP, 2 runs (105 to 107 atoms): 2,182 to 3,864 s each on 32 vCPUs (AMD EPYC, Intel Xeon).", "r²SCAN+rVV10 force constants by finite differences in VASP (2 atoms): 359 s on 8 vCPUs (AMD EPYC)."]}